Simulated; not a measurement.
{"formula": "V2CoPt6", "space_group": "Fmmm", "property": "magnetic moments under pressure", "method": {"name": "r²SCAN, from cells of slightly less and more volume with the shape and atoms relaxed, at 0 K", "program": "dft", "known_error": "In our tests of r²SCAN on three strongly magnetic metals, the net moment's fall with pressure was within 12% of the measured one in two of them, but three times too small in YFe₂, and in 29 crystals whose d ln m/d ln V was 1 or more, another meta-GGA found no magnetic order in half, and typically differed by a factor of two in the rest."}, "notes": ["The values leave out spin–orbit coupling.", "The remaining notes are on the crystal's structure and ground state.", "r²SCAN puts the magnetic metals Cr, Fe and Co too low in energy beside many of their compounds, so one that has been made can seem unstable, most of all where that element is among its competing phases.", "r²SCAN can give a metal moments that are too large, or that the real one lacks, and can choose the wrong order."], "values": {"log_moment_slope_with_log_volume": 1.7, "hydrostatic_bulk_modulus_GPa": 235}, "structure": {"cell": {"a": 3.866, "b": 11.538, "c": 11.613}, "sites": [["V", "8i", 0, 0, 0.3388], ["Co", "4a", 0, 0, 0], ["Pt", "8h", 0, 0.3416, 0], ["Pt", "16m", 0, 0.1547, 0.1674]], "relaxed_in": "r²SCAN", "starting_structure": "a calculated one from the Alexandria database"}, "ground_state": {"method": "r²SCAN", "program": "dft", "energy_above_hull_meV_per_atom": 4, "magnetic_order": "antiferromagnetic"}, "notes_on_the_results": {"notes": ["With 2% less and more volume (steps of 0.02 in ln V), and the shape and atoms relaxed, in the same magnetic order, the pressure changes by +4.93 and −4.45 GPa, which is a bulk modulus of 235 GPa. Each 1% of volume changes a by 0.33%, b by 0.35% and c by 0.32%.", "The integral of the spin density's size, which is 0.60 μB per atom, changes by −3.58% when squeezed and by +3.23% when stretched, so d ln m/d ln V is 1.70."]}, "run_times": {"this_property": ["r²SCAN relaxation in a fixed cell, 6 runs (18 atoms, 324 k-points, spin-polarised): from 41 s (1 step) to 94 s (3 steps) on 16 vCPUs, summing to 6.4 min."]}}